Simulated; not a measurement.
{"formula": "BPO4", "space_group": "I-4", "property": "Seebeck coefficient against doping and temperature", "of": {"carriers": "electrons"}, "method": {"name": "Boltzmann equation at a constant relaxation time, on HSE06's bands with spin–orbit coupling, as our own script fitted them to its levels and r²SCAN's", "program": "The DFT code and BoltzTraP2 26.3.1"}, "notes": ["BoltzTraP2 interpolated the bands from 237 k-points that symmetry leaves distinct, and misses further points near the edges by about 1 meV.", "Each mass is that of one parabolic band with as many electrons and the same conductivity or Seebeck coefficient.", "The values without an axis are for grains of all orientations side by side.", "While one sign of carrier conducts, the coefficient depends on how the relaxation time changes with energy, and not on its length. The second set of values has scattering in proportion to the density of states, which in doped crystals missed measurements by more, nearly always falling short, and sometimes had the wrong sign.", "The highest power factor is sought among the dopings of 10¹⁷ to 10²¹ per cm³ that give the coefficient the carriers' own sign, and leave the Fermi level within 0.5 eV of the gap.", "Doping only moves the Fermi level in the static crystal's bands, which is crude at 10²¹ per cm³. Phonon drag and polarons are left out, and whether the crystal can be so doped or so heated isn't calculated.", "The remaining notes are on the crystal's structure and ground state.", "The gap in r²SCAN is typically 20 to 30% too narrow, by our tests."], "caution": "Some of these results are doubtful; see the notes after them.", "structure": {"cell": {"a": 4.351, "c": 6.66}, "sites": [["B", "2a", 0, 0, 0], ["P", "2c", 0, 0.5, 0.25], ["O", "8g", 0.1387, 0.2414, 0.1231]], "relaxed_in": "r²SCAN", "starting_structure": "a measured one from the Crystallography Open Database"}, "values": {"net_doping_per_cm3": [1e+18, 1e+19, 1e+20, 1e+21], "seebeck_coefficient_microvolt_per_K": {"300 K": [-418, -226, -76, null], "600 K": [-508, -312, -135, null], "900 K": [-562, -364, -178, null]}, "seebeck_coefficient_with_scattering_by_density_of_states_microvolt_per_K": {"300 K": [-369, -182, -50, null], "600 K": [-460, -265, -97, null], "900 K": [-512, -315, -135, null]}, "seebeck_coefficient_by_axis_microvolt_per_K": {"a": {"300 K": [-418, -226, -76, null], "600 K": [-508, -312, -135, null], "900 K": [-561, -364, -178, null]}, "c": {"300 K": [-418, -226, -76, null], "600 K": [-508, -312, -135, null], "900 K": [-562, -365, -179, null]}}, "conductivity_over_relaxation_time_1e18_per_ohm_m_s": {"300 K": [0.05, 0.5, 4.8, null], "600 K": [0.049, 0.48, 4.7, null], "900 K": [0.047, 0.47, 4.6, null]}, "conductivity_over_relaxation_time_by_axis_1e18_per_ohm_m_s": {"a": {"300 K": [0.05, 0.5, 4.8, null], "600 K": [0.049, 0.49, 4.7, null], "900 K": [0.047, 0.47, 4.6, null]}, "c": {"300 K": [0.049, 0.49, 4.8, null], "600 K": [0.048, 0.48, 4.7, null], "900 K": [0.047, 0.47, 4.6, null]}}, "fermi_level_above_the_conduction_band_bottom_eV": {"300 K": [-0.06, 0.01, 0.13, null], "600 K": [-0.18, -0.05, 0.12, null], "900 K": [-0.31, -0.13, 0.09, null]}, "conductivity_mass_in_electron_masses": {"300 K": [0.57, 0.57, 0.59, null], "600 K": [0.58, 0.58, 0.6, null], "900 K": [0.6, 0.6, 0.61, null]}, "seebeck_mass_in_electron_masses": {"300 K": [0.56, 0.56, 0.56, null], "600 K": [0.56, 0.56, 0.57, null], "900 K": [0.57, 0.57, 0.57, null]}, "highest_power_factor_over_relaxation_time_1e10_W_per_m_K2_s": {"300 K": 3.1, "600 K": 8.6, "900 K": 15}, "doping_at_that_power_factor_per_cm3": {"300 K": 4e+19, "600 K": 1e+20, "900 K": 2e+20}, "seebeck_coefficient_at_that_power_factor_microvolt_per_K": {"300 K": -131, "600 K": -135, "900 K": -136}, "gap_of_these_bands_eV": 9.51}, "ground_state": {"method": "r²SCAN", "program": "dft", "energy_above_hull_meV_per_atom": 0, "magnetic_order": "none"}, "notes_on_the_results": {"notes": ["The bands are r²SCAN's, corrected by a fit to HSE06's own levels at 62 k-points. Near the edges the fit misses a point that is left out of it by about 1 meV, on average.", "The bands have a gap of 9.51 eV, against a gap of 8.26 eV in r²SCAN with spin–orbit coupling.", "Within 0.3 eV of their bottom, the conduction bands have minima at Γ (one valley).", "A null Seebeck coefficient at one doping is where the Fermi level would lie over 0.5 eV beyond the gap, which wasn't calculated."], "on_the_method": {"known_error": "In our only tests with gaps over 1 eV in r²SCAN, on three oxides and TiCoSb, whose gaps reach 2.2 eV, it fell short of all 14 measured coefficients, typically by a third."}}, "run_times": {"this_property": ["r²SCAN+SOC single point with band energies, 2 runs (6 atoms, 144 k-points): 8 s (bands at 87 k-points) and 10 s (bands at 155 k-points) on 16 vCPUs (AMD EPYC).", "r²SCAN+SOC single point with band energies, 3 runs (6 atoms, 144 k-points): from 9 s (bands at 15 k-points) to 13 s (bands at 14 k-points) on 4 vCPUs (AMD EPYC), summing to 32 s.", "Gaussian-process model of a hybrid's correction to the bands, 3 runs: 2 s each on 4 vCPUs (AMD EPYC), summing to 6 s.", "HSE06+SOC single point with band energies, 2 runs (6 atoms, 75 k-points, light settings): 32 s (bands at 20 k-points) and 35 s (bands at 28 k-points) on 16 vCPUs (AMD EPYC).", "BoltzTraP2, band interpolation and Boltzmann transport (6 atoms, 12 bands, 237 irreducible k-points): 15 s on 4 vCPUs (AMD EPYC).", "BoltzTraP2, band interpolation and search for valleys (6 atoms, 12 bands, 237 irreducible k-points): 6 s on 4 vCPUs (AMD EPYC).", "Together these used 27 vCPU-minutes."]}}